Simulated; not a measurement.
{"formula": "NaBiRhO4", "space_group": "Imma", "property": "band gap", "method": {"name": "HSE06, without phonons or spin–orbit coupling, but for the values that name the coupling", "program": "dft", "known_error": "In our tests HSE06 closed several narrow gaps, of up to 0.3 eV, and an optical one of 0.75 eV. A zero can also be false where the real crystal has a lower symmetry."}, "notes": ["The calculation keeps the crystal's symmetry, so it could miss a gap that needs orbitals or charges to order, or atoms to pair."], "structure": {"cell": {"a": 6.281, "b": 6.94, "c": 9.145}, "sites": [["Na", "4e", 0, 0.25, 0.6279], ["Bi", "4a", 0, 0, 0], ["Rh", "4c", 0.25, 0.25, 0.25], ["O", "8h", 0, 0.0577, 0.2483], ["O", "8i", 0.2324, 0.25, 0.0281]], "relaxed_in": "r²SCAN", "starting_structure": "a calculated one from the Alexandria database"}, "values": {"band_gap_eV": 0.0, "band_gap_with_spin_orbit_eV": 0.0}, "ground_state": {"method": "r²SCAN", "program": "dft", "energy_above_hull_meV_per_atom": 97, "band_gap_eV": 0.0, "band_gap_with_spin_orbit_eV": 0.0, "magnetic_order": "none"}, "notes_on_the_results": {"notes": ["The valence and conduction bands overlap, by at least 0.11 eV.", "When HSE06 is made self-consistent with spin–orbit coupling, any gap is still under 0.05 eV."]}, "run_times": {"this_property": ["HSE06 single point with band energies (14 atoms, 75 k-points, bands at 9 k-points): 28 s on 16 vCPUs (Intel Xeon).", "HSE06 single point (14 atoms, 75 k-points): 27 s on 16 vCPUs (Intel Xeon).", "HSE06+SOC single point with band energies (14 atoms, 75 k-points, bands at 2 k-points): 3.0 min on 32 vCPUs (Intel Xeon).", "Together these used 1.9 vCPU-hours."]}}